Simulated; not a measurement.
{"formula": "C15H13IN2OS", "space_group": "P-1", "property": "electric field gradients and quadrupole couplings", "method": {"name": "r²SCAN+rVV10", "program": "dft", "known_error": "In our tests on 74 crystals, 83 quadrupole couplings of various elements lay typically 10% from the measured ones, and within 25% four times in five, though small ones can be far off."}, "notes": ["The gradients are for atoms at rest. Vzz is the tensor's principal value of largest size. A coupling is the size of eQVzz/h, for the isotope's tabulated quadrupole moment Q (Stone, IAEA, INDC(NDS)-0833, 2021). A site's number counts its element's sites in the structure's order.", "Spin–orbit coupling is left out, which can move the gradients at and beside I. In our tests it moved some heavy elements' by next to nothing, and Bi's in Bi₂Se₃ by over half.", "Our tests had no ²H, and no ¹⁴N in a molecule. Where water or a CH₃, NH₃ or NH₄ group turns, a measured coupling is an average, and can be far smaller.", "The remaining notes are on the crystal's structure and ground state.", "In a crystal of molecules, the gap in r²SCAN+rVV10 was typically 35 to 45% narrower than by G₀W₀ in our tests."], "caution": "Some of these results are doubtful; see the notes after them.", "structure": {"cell": {"a": 6.394, "b": 9.874, "c": 11.503, "alpha": 79.1, "beta": 89.07, "gamma": 90.51}, "sites": [["C", "2i", 0.0139, 0.1232, 0.3306], ["C", "2i", 0.0177, 0.6183, 0.8102], ["C", "2i", 0.036, 0.7822, 0.2086], ["C", "2i", 0.0518, 0.6493, 0.4079], ["C", "2i", 0.1392, 0.2988, 0.5641], ["C", "2i", 0.1375, 0.6862, 0.2935], ["C", "2i", 0.1519, 0.2999, 0.1743], ["C", "2i", 0.1549, 0.1672, 0.7606], ["C", "2i", 0.1676, 0.1701, 0.2454], ["C", "2i", 0.1594, 0.7974, 0.6529], ["C", "2i", 0.1733, 0.6653, 0.7246], ["C", "2i", 0.2468, 0.2079, 0.649], ["C", "2i", 0.3246, 0.8578, 0.5637], ["C", "2i", 0.3501, 0.574, 0.7085], ["C", "2i", 0.4136, 0.5973, 0.1731], ["H", "2i", 0.0242, 0.0203, 0.3836], ["H", "2i", 0.0267, 0.5157, 0.8641], ["H", "2i", 0.1039, 0.8156, 0.1214], ["H", "2i", 0.1376, 0.5804, 0.4745], ["H", "2i", 0.2066, 0.3298, 0.4759], ["H", "2i", 0.27, 0.3365, 0.1066], ["H", "2i", 0.2979, 0.1043, 0.2329], ["H", "2i", 0.3079, 0.9694, 0.5414], ["H", "2i", 0.3099, 0.8167, 0.4824], ["H", "2i", 0.3658, 0.5152, 0.8897], ["H", "2i", 0.3975, 0.1686, 0.6283], ["H", "2i", 0.3908, 0.5634, 0.3481], ["H", "2i", 0.4821, 0.8341, 0.596], ["O", "2i", 0.4305, 0.5708, 0.611], ["N", "2i", 0.3256, 0.6212, 0.2739], ["N", "2i", 0.4178, 0.4916, 0.8116], ["S", "2i", 0.3388, 0.6606, 0.035], ["I", "2i", 0.3043, 0.0203, 0.8867]], "relaxed_in": "r²SCAN+rVV10", "starting_structure": "a measured one from the Crystallography Open Database"}, "values": {"sites": {"C1": {"Vzz_1e21_V_per_m2": 2.71, "asymmetry": 0.21}, "C2": {"Vzz_1e21_V_per_m2": 3.16, "asymmetry": 0.2}, "C3": {"Vzz_1e21_V_per_m2": 2.37, "asymmetry": 0.55}, "C4": {"Vzz_1e21_V_per_m2": 2.37, "asymmetry": 0.3}, "C5": {"Vzz_1e21_V_per_m2": 3.08, "asymmetry": 0.05}, "C6": {"Vzz_1e21_V_per_m2": -3.09, "asymmetry": 0.11}, "C7": {"Vzz_1e21_V_per_m2": 3.03, "asymmetry": 0.04}, "C8": {"Vzz_1e21_V_per_m2": -3.04, "asymmetry": 0.17}, "C9": {"Vzz_1e21_V_per_m2": 3.48, "asymmetry": 0.09}, "C10": {"Vzz_1e21_V_per_m2": 3.11, "asymmetry": 0.27}, "C11": {"Vzz_1e21_V_per_m2": 1.61, "asymmetry": 0.97}, "C12": {"Vzz_1e21_V_per_m2": 2.33, "asymmetry": 0.2}, "C13": {"Vzz_1e21_V_per_m2": 0.85, "asymmetry": 0.36}, "C14": {"Vzz_1e21_V_per_m2": 3.42, "asymmetry": 0.78}, "C15": {"Vzz_1e21_V_per_m2": -2.17, "asymmetry": 0.91}, "H1": {"Vzz_1e21_V_per_m2": 2.86, "asymmetry": 0.07, "isotope": "2H", "quadrupole_coupling_size_MHz": 0.197, "highest_NQR_line_MHz": 0.152}, "H2": {"Vzz_1e21_V_per_m2": 2.8, "asymmetry": 0.06, "isotope": "2H", "quadrupole_coupling_size_MHz": 0.193, "highest_NQR_line_MHz": 0.148}, "H3": {"Vzz_1e21_V_per_m2": 2.85, "asymmetry": 0.08, "isotope": "2H", "quadrupole_coupling_size_MHz": 0.197, "highest_NQR_line_MHz": 0.152}, "H4": {"Vzz_1e21_V_per_m2": 2.8, "asymmetry": 0.09, "isotope": "2H", "quadrupole_coupling_size_MHz": 0.193, "highest_NQR_line_MHz": 0.149}, "H5": {"Vzz_1e21_V_per_m2": 2.85, "asymmetry": 0.06, "isotope": "2H", "quadrupole_coupling_size_MHz": 0.197, "highest_NQR_line_MHz": 0.151}, "H6": {"Vzz_1e21_V_per_m2": 2.8, "asymmetry": 0.05, "isotope": "2H", "quadrupole_coupling_size_MHz": 0.194, "highest_NQR_line_MHz": 0.148}, "H7": {"Vzz_1e21_V_per_m2": 2.83, "asymmetry": 0.05, "isotope": "2H", "quadrupole_coupling_size_MHz": 0.195, "highest_NQR_line_MHz": 0.149}, "H8": {"Vzz_1e21_V_per_m2": 2.8, "asymmetry": 0.04, "isotope": "2H", "quadrupole_coupling_size_MHz": 0.194, "highest_NQR_line_MHz": 0.147}, "H9": {"Vzz_1e21_V_per_m2": 2.79, "asymmetry": 0.03, "isotope": "2H", "quadrupole_coupling_size_MHz": 0.193, "highest_NQR_line_MHz": 0.146}, "H10": {"Vzz_1e21_V_per_m2": 3.13, "asymmetry": 0.2, "isotope": "2H", "quadrupole_coupling_size_MHz": 0.216, "highest_NQR_line_MHz": 0.173}, "H11": {"Vzz_1e21_V_per_m2": 2.92, "asymmetry": 0.07, "isotope": "2H", "quadrupole_coupling_size_MHz": 0.202, "highest_NQR_line_MHz": 0.155}, "H12": {"Vzz_1e21_V_per_m2": 2.75, "asymmetry": 0.23, "isotope": "2H", "quadrupole_coupling_size_MHz": 0.19, "highest_NQR_line_MHz": 0.153}, "H13": {"Vzz_1e21_V_per_m2": 2.79, "asymmetry": 0.05, "isotope": "2H", "quadrupole_coupling_size_MHz": 0.193, "highest_NQR_line_MHz": 0.147}, "O": {"Vzz_1e21_V_per_m2": -14.9, "asymmetry": 0.17, "isotope": "17O", "quadrupole_coupling_size_MHz": 9.24, "highest_NQR_line_MHz": 2.76}, "N1": {"Vzz_1e21_V_per_m2": -5.93, "asymmetry": 0.65, "isotope": "14N", "quadrupole_coupling_size_MHz": 2.93, "highest_NQR_line_MHz": 2.68}, "N2": {"Vzz_1e21_V_per_m2": -6.49, "asymmetry": 0.49, "isotope": "14N", "quadrupole_coupling_size_MHz": 3.21, "highest_NQR_line_MHz": 2.8}, "S": {"Vzz_1e21_V_per_m2": 20.1, "asymmetry": 0.95, "isotope": "33S", "quadrupole_coupling_size_MHz": 33.7, "highest_NQR_line_MHz": 19.2}, "I": {"Vzz_1e21_V_per_m2": 109, "asymmetry": 0.04, "Vzz_axis": "towards a neighbouring C", "isotope": "127I", "quadrupole_coupling_size_MHz": 1821, "highest_NQR_line_MHz": 546}}}, "ground_state": {"method": "r²SCAN+rVV10", "program": "dft", "energy_above_hull_meV_per_atom": 216, "magnetic_order": "none"}, "notes_on_the_results": {"notes": ["By Löwdin's projections, I's p orbital along the axis of Vzz holds 1.09 electrons, and the two across it 1.94 each on average. These counts move charge from anions to cations, so they compare only between sites with like neighbours, and to about 0.03 electron. In our tests such counts followed large changes of a gradient, but not always those of about 10%.", "Where the asymmetry is near 1, Vzz's sign and axis say little.", "The remaining notes are on the crystal's structure and ground state.", "Its volume ends 6% smaller than in the measured structure from which it began. The calculation leaves out thermal and zero-point expansion."]}, "run_times": {"this_property": ["r²SCAN+rVV10 single point with electric field gradients (66 atoms, 60 k-points): 48 s on 16 vCPUs (Intel Xeon).", "r²SCAN+rVV10 single point (66 atoms, 60 k-points): 63 s on 16 vCPUs (Intel Xeon).", "Together these used 30 vCPU-minutes."]}}